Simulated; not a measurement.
{"formula": "FeSn(BO3)2", "space_group": "P-1", "property": "Bader charges", "method": {"name": "r²SCAN+U (U = 2.5 eV on Fe), with Bader's analysis of the density", "program": "our DFT code", "known_error": "In our tests on over 100 crystals, our DFT code's and VASP's mean charges of an element differed by 0.01 e in the median, and by about 0.3 e at most, in perchlorates, where our DFT code's match a calculation with all the electrons."}, "notes": ["A Bader charge is not an oxidation state: in a salt it's usually smaller, and in an alloy it also counts how the atoms share the space.", "Our own script averages the atoms' charges, and gives any maximum of the density on a bond between two like atoms of a non-metal or metalloid to those atoms.", "The values leave out spin–orbit coupling.", "The remaining notes are on the crystal's structure and ground state.", "The crystal's structure is within 0.1 Å of space group R-3.", "In our tests on oxides, the gap in r²SCAN with a U missed measured ones by 0.5 eV on average, and was about as often too wide as too narrow.", "r²SCAN+U can choose the wrong magnetic order, or give one to a crystal that really has none.", "With a U, an order of the d orbitals can distort a crystal far more than it really does."], "structure": {"cell": {"a": 4.731, "b": 4.749, "c": 5.739, "alpha": 90.47, "beta": 113.99, "gamma": 119.7}, "sites": [["Fe", "1a", 0, 0, 0], ["Sn", "1g", 0, 0.5, 0.5], ["B", "2i", 0.4921, 0.2462, 0.7396], ["O", "2i", 0.2072, 0.9544, 0.742], ["O", "2i", 0.2133, 0.7464, 0.2599], ["O", "2i", 0.4835, 0.5314, 0.7401]], "relaxed_in": "r²SCAN+U (U = 2.5 eV on Fe)", "starting_structure": "a calculated one, made by putting other elements into a structure from the Materials Project or the Crystallography Open Database and relaxing it with the learned potential PET-OMat"}, "values": {"mean_charges_e": {"Fe": 1.55, "Sn": 2.65, "B": 2.42, "O": -1.51}, "mean_basin_volumes_Å3": {"Fe": 9.6, "Sn": 9.7, "B": 1.5, "O": 12.7}}, "ground_state": {"method": "r²SCAN+U", "program": "our DFT code", "energy_above_hull_meV_per_atom": 0, "magnetic_order": "antiferromagnetic"}, "notes_on_the_results": {"notes": ["The remaining notes are on the crystal's structure and ground state.", "The crystal's relaxation began in space group R-3 with 10 atoms in the primitive cell, and didn't keep that symmetry."]}, "run_times": {"this_property": ["Our DFT code, r²SCAN+U single point with Bader charges (20 atoms, 216 k-points, spin-polarised): 52 s on 16 vCPUs (AMD EPYC)."]}}